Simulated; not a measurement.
{"material": "amorphous Ge₄₃Sb₁₈Te₃₉", "family": "selector and phase-change alloys", "design": {"base": "Ge", "second": "Sb", "second_percent": 18, "third": "Te", "third_percent": 39, "fourth": null, "fourth_percent": 0}, "nominal_atomic_percent": {"Ge": 43.0, "Sb": 18.0, "Te": 39.0}, "method": "One cell of this glass, which learned potentials quenched from the melt and DFT then relaxed. One cell's values scatter about the glass's. The melts were cooled under a load, which was chosen to bring six trial glasses near their measured densities. So fast a quench leaves more disorder than a real glass has, and the composition may really crystallise or unmix. VASP then calculated the cells in r²SCAN+rVV10 at one k-point, without spin. A cell counts as relaxed if no force is over 0.15 eV/Å. A learned potential proposes how the ions follow a strain or a field, and directions in which it slides are pinned. That can leave one cell's modulus a fifth too high. The moduli are Voigt's averages, an upper bound. Neighbours are counted within 0.4 Å of the sum of their covalent radii but not across four-membered rings, and their means are over the atoms. The mean bond length averages each kind of bond's median. The formation energy is from the elements' crystals and molecules, whose runs had their own cutoff and k-meshes, with no correction. The electrons' responses are plain r²SCAN's. The spectrum is of independent electrons on a finer mesh, with the empty bands raised by HSE06's shift. Tauc's line is fitted where α is 100,000 to 400,000 per cm. The index is at 1550 nm, from that spectrum alone. The index leaves out the defects' absorption, below the Tauc gap or under 0.25 eV in r²SCAN. A nearly gapless cell's index can be a fifth from the others'.", "check_against_measurements": {"summary": "Against measurements on chalcogenide films and glasses, this method's mean error, and its root-mean-square error in a change, were: density 3% low and 4% (32 cases, and 1 with no value); Young's modulus 14% low and 20% (32 cases); index 7% high and 11% (18 cases); dielectric constant κ 4% high and 24% (8 cases, and 2 with no value); Tauc gap 22% low and 29% (27 cases). Over amorphous materials of all sorts, they were 1% high and 2% for 50 bond lengths, and 1% high and 13% for 53 coordination numbers. Between like materials the Tauc gap did no better than predicting no change. There were too few cases to judge dielectric constant κ. No formation energy or thermal conductivity was compared.", "properties": {"density": {"bar": "met", "least_change_taken_as_resolved": "10%"}, "Young's modulus": {"bar": "missed, with an error in a change of 20%, against a bar of 13% and 44% for predicting no change", "least_change_taken_as_resolved": "22%"}, "refractive index": {"bar": "missed, with an error in a change of 11%, against a bar of 3.5% and 22% for predicting no change", "least_change_taken_as_resolved": "13%"}, "mean bond length": {"bar": "missed, with an error in a change of 2.7% among films, against a bar of 2% and 22% for predicting no change", "least_change_taken_as_resolved": "4%"}, "mean coordination number": {"bar": "missed, with an error in a change of 13% (15% among films), against a bar of 10% and 69% for predicting no change", "least_change_taken_as_resolved": "17%"}}, "failed": {"Tauc gap, between like materials": "an error in a change of 29%, against a bar of 9% and 24% for predicting no change"}}, "atoms_in_the_cell": {"Ge": 43, "Sb": 18, "Te": 39}, "density_g_per_cm3": 5.519, "youngs_modulus_gpa": 31.568, "mean_coordination": 3.12, "mean_bond_length_angstrom": 2.682, "formation_energy_ev_per_atom": 0.081, "bulk_modulus_gpa": 22.71, "shear_modulus_gpa": 12.445, "failures": [], "structure_from_the_learned_potential": {"cubic_cell_side_angstrom": 14.594, "positions_angstrom": {"Ge": [[5.716, 1.07, 2.917], [0.433, 7.01, 8.755], [1.857, 1.379, 7.397], [0.232, 7.38, 13.456], [3.286, 12.375, 7.039], [4.777, 6.156, 3.786], [9.469, 10.536, 11.941], [4.205, 4.155, 5.238], [4.673, 8.536, 9.335], [4.905, 12.44, 5.069], [7.35, 12.815, 5.498], [2.548, 13.174, 11.724], [12.96, 3.528, 9.569], [10.231, 6.472, 8.839], [2.624, 9.884, 3.174], [13.937, 8.435, 3.811], [10.857, 11.246, 7.738], [2.688, 7.342, 12.71], [7.064, 0.326, 14.143], [7.549, 4.085, 3.77], [3.996, 12.885, 0.939], [11.527, 6.94, 11.091], [7.951, 0.843, 1.805], [11.002, 10.593, 3.777], [8.52, 0.497, 5.582], [0.954, 6.687, 4.732], [4.403, 7.44, 7.173], [11.304, 3.567, 6.159], [0.427, 10.634, 4.237], [14.261, 11.947, 6.226], [8.393, 7.572, 14.016], [7.542, 11.48, 7.564], [5.929, 7.676, 11.273], [5.688, 5.196, 11.346], [3.089, 14.382, 13.816], [8.115, 2.353, 10.634], [11.847, 12.134, 5.573], [3.994, 5.065, 7.525], [12.287, 6.701, 0.975], [8.184, 12.568, 11.215], [9.174, 12.66, 8.952], [0.096, 4.196, 6.066], [14.373, 0.725, 12.354]], "Sb": [[9.956, 13.628, 2.016], [13.38, 1.007, 3.081], [4.891, 1.697, 13.288], [11.526, 8.225, 4.899], [0.19, 11.512, 8.819], [12.981, 13.066, 12.233], [12.722, 9.482, 8.677], [12.052, 11.249, 1.315], [6.205, 2.334, 5.197], [4.454, 0.212, 7.442], [5.101, 12.238, 11.261], [6.358, 7.755, 5.303], [11.064, 14.514, 4.552], [6.325, 5.379, 1.767], [10.693, 6.055, 3.092], [5.128, 11.056, 8.646], [3.663, 14.047, 3.317], [13.743, 8.91, 1.15]], "Te": [[14.359, 12.51, 2.473], [0.63, 11.444, 12.337], [12.873, 13.502, 9.407], [9.027, 9.429, 6.972], [1.024, 14.071, 5.572], [4.861, 8.736, 13.374], [2.251, 8.568, 10.334], [5.134, 10.168, 3.725], [2.638, 7.232, 2.636], [10.677, 6.078, 13.52], [11.851, 0.941, 0.728], [1.714, 4.547, 8.638], [12.378, 2.245, 11.868], [2.647, 10.657, 0.675], [2.098, 2.696, 4.821], [3.365, 4.823, 12.444], [8.291, 5.541, 5.798], [8.454, 11.343, 3.531], [8.334, 7.539, 2.215], [9.343, 0.503, 8.1], [12.91, 3.851, 3.854], [6.45, 12.428, 0.158], [12.412, 5.903, 7.202], [7.587, 4.123, 12.724], [9.439, 2.97, 2.384], [13.981, 5.94, 11.174], [9.402, 10.016, 14.463], [2.095, 8.481, 6.453], [14.454, 5.304, 0.544], [12.036, 9.596, 11.46], [4.489, 2.808, 1.357], [5.509, 0.2, 10.12], [5.997, 4.139, 8.965], [1.66, 0.739, 10.53], [13.254, 1.96, 7.263], [9.116, 0.232, 12.434], [1.039, 1.164, 0.021], [8.357, 8.397, 10.777], [10.241, 3.834, 9.397]]}}, "structure_relaxed_by_dft": {"cubic_cell_side_angstrom": 14.575, "positions_angstrom": {"Ge": [[5.706, 1.156, 2.914], [0.469, 6.923, 8.875], [1.965, 1.391, 7.308], [0.201, 7.317, 13.512], [3.185, 12.53, 6.971], [4.706, 6.223, 3.8], [9.583, 10.406, 11.939], [4.201, 4.17, 5.188], [4.707, 8.535, 9.315], [4.866, 12.508, 5.024], [7.3, 12.85, 5.482], [2.597, 13.228, 11.659], [12.794, 3.468, 9.356], [10.427, 6.477, 8.933], [2.605, 9.935, 3.27], [13.847, 8.471, 3.916], [10.78, 11.175, 7.769], [2.708, 7.369, 12.77], [7.069, 0.355, 14.143], [7.522, 4.126, 3.616], [3.958, 12.887, 0.852], [11.756, 6.687, 11.201], [7.952, 0.872, 1.828], [10.956, 10.603, 3.811], [8.515, 0.513, 5.598], [0.845, 6.665, 4.772], [4.327, 7.409, 7.168], [11.201, 3.446, 6.124], [0.363, 10.678, 4.286], [14.181, 12.029, 6.23], [8.461, 7.4, 13.949], [7.417, 11.485, 7.536], [5.97, 7.714, 11.293], [5.76, 5.235, 11.353], [3.107, 14.469, 13.741], [8.034, 2.216, 10.532], [11.764, 12.148, 5.619], [4.003, 5.014, 7.511], [12.283, 6.716, 1.116], [8.239, 12.465, 11.232], [9.082, 12.605, 8.917], [0.02, 4.087, 6.029], [14.309, 0.763, 12.309]], "Sb": [[9.906, 13.583, 1.927], [13.375, 0.989, 2.982], [4.959, 1.793, 13.299], [11.451, 8.272, 5.02], [0.166, 11.434, 8.824], [12.949, 13.038, 12.301], [12.707, 9.377, 8.59], [12.05, 11.201, 1.324], [6.264, 2.43, 5.193], [4.621, 0.27, 7.431], [5.206, 12.22, 11.242], [6.349, 7.751, 5.349], [11.01, 14.488, 4.483], [6.249, 5.516, 1.731], [10.601, 6.126, 3.244], [5.011, 11.089, 8.611], [3.681, 14.074, 3.196], [13.796, 8.908, 1.267]], "Te": [[14.33, 12.52, 2.431], [0.688, 11.485, 12.286], [12.768, 13.357, 9.462], [8.852, 9.388, 7.008], [1.047, 14.081, 5.5], [4.86, 8.827, 13.375], [2.266, 8.532, 10.357], [5.139, 10.174, 3.799], [2.519, 7.303, 2.692], [10.788, 5.913, 13.623], [11.805, 0.956, 0.681], [1.747, 4.451, 8.646], [12.238, 2.171, 11.675], [2.593, 10.658, 0.741], [2.104, 2.685, 4.786], [3.378, 4.877, 12.368], [8.315, 5.508, 5.71], [8.394, 11.406, 3.483], [8.274, 7.647, 2.268], [9.451, 0.46, 8.098], [12.807, 3.791, 3.843], [6.438, 12.432, 0.13], [12.373, 5.812, 7.092], [7.679, 4.03, 12.66], [9.399, 3.055, 2.144], [14.202, 5.683, 11.322], [9.401, 9.859, 14.465], [1.981, 8.455, 6.535], [14.446, 5.28, 0.702], [12.178, 9.404, 11.419], [4.447, 2.895, 1.356], [5.547, 0.28, 10.159], [6.192, 4.416, 8.881], [1.526, 0.699, 10.394], [13.199, 1.813, 7.164], [9.121, 0.189, 12.42], [1.057, 1.341, 14.521], [8.474, 8.2, 10.834], [10.062, 3.812, 9.209]]}}, "run_times": ["melt and quench on a learned NEP in LAMMPS, and an anneal on PET-MAD-S 1.6, 6 runs (100 atoms): 1,069 to 1,097 s each on 4 vCPUs (AMD EPYC).", "r²SCAN+rVV10 relaxation in VASP, 6 runs (100 atoms): 558 to 2,654 s each on 16 vCPUs (AMD EPYC, Intel Xeon).", "a step, with no result, 4 runs: 93 to 6,677 s each on 16 vCPUs (AMD EPYC).", "r²SCAN+rVV10 elastic constants in VASP, 6 runs (100 atoms): 811 to 1,463 s each on 16 vCPUs (AMD EPYC, Intel Xeon).", "HSE06 levels in VASP, 4 runs (100 atoms): 158 to 303 s each on 16 vCPUs (AMD EPYC, Intel Xeon).", "r²SCAN optical spectrum in VASP, 4 runs (100 atoms): 332 to 912 s each on 16 vCPUs (AMD EPYC, Intel Xeon)."]}